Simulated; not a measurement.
{"series": "Guests put into the same voids of amorphous Mo₂C, in which only the guest changes", "guest": "Ti", "host": "amorphous Mo₂C", "what": "One extra Ti atom, put in turn into each cell's roomiest void and the roomiest that lies 4.5 Å or more from that, and the lowest way that was found out of the place in which it comes to rest. That can be the site of a host atom, which it has pushed away. These are single hops, often uphill or with neighbours moving too, and not a path across the film.", "method": "Plane-wave PAW DFT in our DFT code, in neutral cells at the host's own lattice, with a Gaussian smearing of 0.1 eV and no vibrational terms. r²SCAN relaxed the atoms to about 0.025 eV/Å, and ran climbing-image elastic bands to 0.06, at the one k-point (¼, ¼, ¼) and without the program's default test that a top has only one unstable direction. Its energies are single points with a search for lower electronic states, on a shifted 2×2×2 mesh, with a smooth cutoff centred on 510 eV, and are extrapolated to no smearing. PBEsol and RPBE have the same structures, scaled to the host's volume in that functional, with no relaxation or search of their own, so a very low barrier can come out negative. They start from r²SCAN's state, or for a foreign guest from V to Ni afresh, with a moment on it.", "search": "The learned potential PET-MAD-S 1.6 let the guest fall, up to six times, to any lower state that it found within 2 Å or behind a barrier under 0.3 eV. It then pulled it in up to 16 directions until it rested in a well 2 Å or more away, and relaxed up to six of those paths. r²SCAN ran up to four of the lowest. From r²SCAN's start, another learned potential then made bands to up to 32 points around the guest, and r²SCAN ran up to three of the lowest. Where r²SCAN met a lower start, both searches proposed again from there, for up to six rounds in all. r²SCAN's lowest band from the last start that moves the guest 1.8 Å or more is given, with any that ends in a well preferred. In 1 of the voids a like guest's result pointed to a much lower path or site, so its path, or its whole structure with this guest in its place, was tried too, with more rounds from any lower start. ", "definitions": "The solution energy is the cell's with the guest, less the host's and that of an atom of the guest's element. Where the host relaxed to a lower state once the guest was taken out, that state is the reference (host_settled_by_eV). The barrier is the path's top over its start, and the top over the element is the sum of those two. Any settling of the glass along the path counts in its top and end. An element's reference is its crystal, relaxed in each functional: hexagonal close-packed Ti. A rate is (kT/h) exp(−barrier/kT), with that prefactor assumed, for a guest that is already at the start. It ignores the hop back, and so is no rate of diffusion. Neighbours lie within 0.45 Å of the sum of the two covalent radii. Charges and volumes are Bader's, and are null where the program warned of unstable basins at or beside the guest, and for Be, whose charges proved erratic. Moments are Hirshfeld's, and in a host that is otherwise no magnet a small one on the cell alone may be an artefact. atoms_near lists those within 3.6 Å of the guest, by their x, y and z from it in Å. band is at the one k-point, and gives each image's distance of the guest from its start in Å, and its energy in eV. Of the other bands, an unfinished one was usually stopped as too high, so its top is no saddle, and one to no well ends under 0.05 eV below its top. band's_warnings are the program's own codes. estimated_change_at_a_relaxed_volume_eV comes from the pressures and the bulk modulus, and isn't included in any value.", "lab_check": "This missed its check. It rests on three loose measurements of Cu's activation energy, with a mark of 25% on average. The last probably includes the energy of solution, and our mean top over the element is 58% under it. We found no value that we could use for amorphous Ta–N, Ta–Si–N, Ti–Si–N, W–N or a carbide. In 32 scored cases in metallic glasses the same barrier was on average 53% off, and too low in all. So these single hops' barriers and rates shouldn't be taken for those of long-range diffusion. No solution energy was checked.", "known_errors": "Sites differ, so in nitrides and carbides a case's mean solution energy has a standard error of about 0.24 eV (34% of its typical size), and its mean barrier one of 0.23 eV (18%). In other hosts those are 0.16 eV (26%) and 0.18 eV (16%). A missed path leaves a barrier too high, and a missed site leaves a solution energy too high and usually its barrier too low. A settling of the glass that no run exposed counts as binding, and leaves a solution energy too low. The later rounds of the search lowered the first round's top by over 0.1 eV in 161 of 791 voids. In 5% of hops the motion across the top is chiefly the host's, so the barrier of the guest's own step may differ. In 15 cases, a search twice as hard from another seed moved 90 solution energies by a mean of 0.24 eV (31% of their mean size): 22 down and 14 up by over 0.1 eV, and at worst by 2.0. It moved 88 barriers by a mean of 0.29 eV (22% of their mean size): 22 down and 24 up by over 0.1 eV, and at worst by 2.5. It moved those 15 cases' mean barriers by a mean of 0.16 eV (12% of their mean size). Going from the one k-point to the mesh moved 1309 barriers of voids and vacancies by a mean of 0.05 eV (5% of their mean size), and a 3×3×3 mesh then moved 16 voids' barriers by a mean of 0.02 eV (1% of their mean size). VASP's r²SCAN, on the same structures, differed from 23 barriers by a mean of 0.005 eV (0.5% of their mean size). The test of a top's order left 13 voids' barriers unchanged, 12 of them in metallic glasses. Three more, in trial cells of nitrides, gave no comparison, as the repeat found a lower start. No larger cell was tried.", "the_host": {"cells": "3 periodic cells with no surface, chosen from four or five for a low energy and no strong Bragg peak, though so small a cell can be partly ordered or demixed. Learned potentials quenched them from the melt (NEP89, under 1 GPa, at about 40 and 200 K/ps). The learned PET-MAD-S 1.6 annealed each briefly and kept whichever of 470 or more local disturbances, swaps of unlike atoms among them, lowered it, and r²SCAN relaxed it to about zero stress. Such a glass can still settle further, and a deposited film can be more porous, less pure or crystalline.", "atoms_in_a_cell": {"C": 36, "Mo": 72}, "in_r²SCAN_without_spin": {"density_g_cm3": 9.02, "one_cell's_rough_bulk_modulus_GPa": 280, "states_at_the_Fermi_level_per_eV_and_atom": 0.53, "mean_Bader_charges_e": {"C": -1.48, "Mo": 0.74}}}, "over_the_voids": {"solution_energy_eV": {"count": 6, "mean": {"r²SCAN": -0.33, "PBEsol": -0.39, "RPBE": -0.2}, "r²SCAN's_range": [-1.01], "r²SCAN's_standard_error": 0.26, "methods'_agreement_beyond_0.05_eV": {"on_each_member's_sign": {"agree": 5, "disagree": 1}, "on_each_pair's_order": {"agree": 12, "disagree": 2, "too_close_to_tell": 1}}}, "barrier_eV": {"count": 6, "mean": {"r²SCAN": 2.25, "PBEsol": 2.22, "RPBE": 2.15}, "r²SCAN's_range": [1.63, 2.88], "r²SCAN's_standard_error": 0.23, "methods'_agreement_beyond_0.05_eV": {"on_each_member's_sign": {"agree": 6, "disagree": 0}, "on_each_pair's_order": {"agree": 12, "disagree": 1, "too_close_to_tell": 2}}}, "top_over_the_element_eV": {"count": 6, "mean": {"r²SCAN": 1.92, "PBEsol": 1.83, "RPBE": 1.95}, "r²SCAN's_range": [2.34], "r²SCAN's_standard_error": 0.11, "methods'_agreement_beyond_0.05_eV": {"on_each_member's_sign": {"agree": 6, "disagree": 0}, "on_each_pair's_order": {"agree": 11, "disagree": 2, "too_close_to_tell": 2}}}}, "voids": [{"cell": 1, "solution_energy_eV": {"r²SCAN": -1.01, "PBEsol": -0.86, "RPBE": -0.81}, "barrier_eV": {"PBEsol": 2.58, "RPBE": 2.61}, "top_over_the_element_eV": {"PBEsol": 1.72, "RPBE": 1.8}, "end_over_start_eV": {"PBEsol": 2.37}, "log10_of_the_hop's_rate_per_s": {"100 °C": {"r²SCAN": -22.6, "PBEsol": -21.9, "RPBE": -22.3, "spread": 0.7}, "400 °C": {"r²SCAN": -6.5, "PBEsol": -6.1, "RPBE": -6.4, "spread": 0.4}}, "in_r²SCAN": {"start's_distance_from_the_void_Å": 1.2, "at_the_start": {"neighbours": {"C": {"count": 2, "shortest_Å": 2.12, "mean_Å": 2.14}, "Mo": {"count": 11, "shortest_Å": 2.64, "mean_Å": 3.01}}, "charge_e": 1.26, "volume_Å³": 10.3, "moment_μB": 0.0}, "host_atoms_displaced_over_1_Å_at_the_start": {"C": 1, "Mo": 2}, "rise_in_the_cell's_pressure_on_insertion_GPa": 3.29, "estimated_change_at_a_relaxed_volume_eV": {"solution_energy": -0.16, "barrier": 0.05}, "at_the_top": {"neighbours": {"C": {"count": 4, "shortest_Å": 2.13, "mean_Å": 2.3}, "Mo": {"count": 10, "shortest_Å": 2.56, "mean_Å": 2.98}}, "charge_e": 1.43, "volume_Å³": 9.4, "moment_μB": 0.0}, "moving_most_across_the_top": "C, 2.6 Å from the guest", "at_the_end": {"neighbours": {"C": {"count": 4, "shortest_Å": 2.1, "mean_Å": 2.15}, "Mo": {"count": 11, "shortest_Å": 2.67, "mean_Å": 3.02}}, "charge_e": 1.54, "volume_Å³": 8.8, "moment_μB": 0.0}, "jump_Å": 2.4, "neighbours_left_behind": 7, "other_atoms_that_moved_over_1_Å": ["Mo 1.6", "C 1.5", "Mo 1.3", "Mo 1.3", "Mo 1.2", "Mo 1.0", "Mo 1.0"], "band": [[0.0, 0.0], [0.7, 1.43], [0.9, 2.24], [1.2], [1.2, 2.23], [1.2, 2.21], [1.8, 2.69], [1.8, 2.77], [2.1, 2.42], [2.3, 2.28], [2.4, 2.17]], "other_bands'_tops_eV": ["3.94 (unfinished)", "4.21 (unfinished)", "4.97 (unfinished)"], "moved_with_spin": false, "rise_in_the_cell's_pressure_from_start_to_top_GPa": -0.57}}, {"cell": 1, "solution_energy_eV": {"r²SCAN": -0.82, "PBEsol": -0.76, "RPBE": -0.59}, "barrier_eV": {"r²SCAN": 2.88, "PBEsol": 3.0, "RPBE": 2.7}, "top_over_the_element_eV": {"r²SCAN": 2.06, "PBEsol": 2.24}, "end_over_start_eV": {"r²SCAN": 2.25, "PBEsol": 2.58, "RPBE": 2.15}, "log10_of_the_hop's_rate_per_s": {"100 °C": {"r²SCAN": -26.1, "PBEsol": -27.6, "RPBE": -23.6, "spread": 4.0}, "400 °C": {"r²SCAN": -8.4, "PBEsol": -9.3, "RPBE": -7.1, "spread": 2.2}}, "in_r²SCAN": {"start's_distance_from_the_void_Å": 0.7, "at_the_start": {"neighbours": {"C": {"count": 3, "shortest_Å": 2.19, "mean_Å": 2.31}, "Mo": {"count": 11, "shortest_Å": 2.47, "mean_Å": 2.84}}, "charge_e": 1.19, "volume_Å³": 9.2, "moment_μB": 0.0}, "host_atoms_displaced_over_1_Å_at_the_start": {}, "rise_in_the_cell's_pressure_on_insertion_GPa": 2.83, "estimated_change_at_a_relaxed_volume_eV": {"solution_energy": -0.12, "barrier": -0.13}, "at_the_top": {"neighbours": {"C": {"count": 3, "shortest_Å": 2.03, "mean_Å": 2.43}, "Mo": {"count": 11, "shortest_Å": 2.49, "mean_Å": 2.95}}, "charge_e": 1.17, "volume_Å³": 9.7, "moment_μB": 0.0}, "moving_most_across_the_top": "Mo, 2.6 Å from the guest", "at_the_end": {"neighbours": {"C": {"count": 2, "shortest_Å": 2.15, "mean_Å": 2.16}, "Mo": {"count": 9, "shortest_Å": 2.48, "mean_Å": 2.9}}, "charge_e": 1.25, "volume_Å³": 10.0, "moment_μB": 0.0}, "jump_Å": 2.19, "neighbours_left_behind": 8, "other_atoms_that_moved_over_1_Å": ["Mo 1.7", "C 1.1", "C 1.1", "C 1.0"], "band": [[0.0, 0.0], [0.0, 0.04], [0.1, 0.22], [0.2, 0.67], [0.7, 1.78], [1.1, 2.39], [1.4, 2.83], [1.7, 2.74], [2.1, 2.73], [2.2, 2.17], [2.2, 1.89]], "other_bands'_tops_eV": ["2.83", "3.55 (unfinished)", "3.58 (unfinished)", "3.65 (unfinished)", "4.04 (unfinished)", "4.36 (unfinished)"], "moved_with_spin": false, "rise_in_the_cell's_pressure_from_start_to_top_GPa": 1.27}}, {"cell": 2, "took_the_site_of_a_host_atom": "Mo", "solution_energy_eV": {"r²SCAN": -0.09, "PBEsol": -0.1, "RPBE": 0.09}, "barrier_eV": {"r²SCAN": 1.83, "PBEsol": 1.39, "RPBE": 1.53}, "top_over_the_element_eV": {"r²SCAN": 1.74, "PBEsol": 1.29}, "end_over_start_eV": {"r²SCAN": 1.11, "PBEsol": 0.52, "RPBE": 0.79}, "log10_of_the_hop's_rate_per_s": {"100 °C": {"r²SCAN": -11.8, "PBEsol": -5.9, "RPBE": -7.8, "spread": 5.9}, "400 °C": {"r²SCAN": -0.5, "PBEsol": 2.8, "RPBE": 1.7, "spread": 3.3}}, "in_r²SCAN": {"start's_distance_from_the_void_Å": 2.4, "at_the_start": {"neighbours": {"C": {"count": 5, "shortest_Å": 2.05, "mean_Å": 2.22}, "Mo": {"count": 10, "shortest_Å": 2.58, "mean_Å": 2.99}}, "charge_e": 1.58, "volume_Å³": 8.4, "moment_μB": 0.0}, "host_atoms_displaced_over_1_Å_at_the_start": {"Mo": 1}, "rise_in_the_cell's_pressure_on_insertion_GPa": 3.02, "estimated_change_at_a_relaxed_volume_eV": {"solution_energy": -0.13, "barrier": 0.05}, "at_the_top": {"neighbours": {"C": {"count": 3, "shortest_Å": 2.12, "mean_Å": 2.26}, "Mo": {"count": 11, "shortest_Å": 2.48, "mean_Å": 2.91}}, "charge_e": 1.32, "volume_Å³": 9.1, "moment_μB": 0.0}, "moving_most_across_the_top": "C, 2.3 Å from the guest", "at_the_end": {"neighbours": {"C": {"count": 3, "shortest_Å": 2.28, "mean_Å": 2.32}, "Mo": {"count": 10, "shortest_Å": 2.48, "mean_Å": 2.82}}, "charge_e": 1.26, "volume_Å³": 9.1, "moment_μB": 0.0}, "jump_Å": 1.99, "neighbours_left_behind": 6, "other_atoms_that_moved_over_1_Å": ["C 1.9", "Mo 1.8", "Mo 1.2"], "band": [[0.0, 0.0], [0.0, 0.12], [0.1, 0.23], [0.2, 0.39], [0.7, 0.6], [1.1, 1.33], [1.5, 1.51], [1.7], [1.9, 1.73], [1.9, 1.39], [2.0, 1.23]], "other_bands'_tops_eV": ["2.25", "3.04 (unfinished)", "3.63 (unfinished)", "4.76 (unfinished)"], "moved_with_spin": false, "rise_in_the_cell's_pressure_from_start_to_top_GPa": -0.66}}, {"cell": 2, "solution_energy_eV": {"PBEsol": 0.55, "RPBE": 0.75}, "barrier_eV": {"r²SCAN": 1.63, "PBEsol": 1.75, "RPBE": 1.66}, "top_over_the_element_eV": {"r²SCAN": 2.34, "PBEsol": 2.3, "RPBE": 2.41}, "end_over_start_eV": {"r²SCAN": 0.8, "PBEsol": 0.77, "RPBE": 0.9}, "log10_of_the_hop's_rate_per_s": {"100 °C": {"r²SCAN": -9.2, "PBEsol": -10.7, "RPBE": -9.6, "spread": 1.5}, "400 °C": {"r²SCAN": 0.9, "PBEsol": 0.1, "RPBE": 0.7, "spread": 0.8}}, "in_r²SCAN": {"start's_distance_from_the_void_Å": 2.4, "at_the_start": {"neighbours": {"C": {"count": 4, "shortest_Å": 2.11, "mean_Å": 2.31}, "Mo": {"count": 10, "shortest_Å": 2.48, "mean_Å": 2.85}}, "charge_e": 1.36, "volume_Å³": 8.8, "moment_μB": 0.0}, "host_atoms_displaced_over_1_Å_at_the_start": {"Mo": 2}, "rise_in_the_cell's_pressure_on_insertion_GPa": 2.79, "estimated_change_at_a_relaxed_volume_eV": {"solution_energy": -0.11, "barrier": -0.05}, "at_the_top": {"neighbours": {"C": {"count": 3, "shortest_Å": 2.06, "mean_Å": 2.14}, "Mo": {"count": 8, "shortest_Å": 2.42, "mean_Å": 2.66}}, "charge_e": 1.18, "volume_Å³": 8.6, "moment_μB": 0.0, "atoms_near": "C -0.19 -0.03 2.05; C 0.45 -2.02 -0.34; C 1.19 0.77 -1.75; Mo 0.09 -0.95 -2.23; Mo -0.19 2.20 -1.15; Mo 1.14 1.79 1.35; Mo -1.79 -1.77 0.20; Mo -1.74 1.24 1.47; Mo 1.29 -1.49 1.83; Mo 2.48 -0.92 -0.54; C -0.83 3.02 0.86; Mo -3.24 0.38 -0.57"}, "moving_most_across_the_top": "Mo, 4.1 Å from the guest", "at_the_end": {"neighbours": {"C": {"count": 3, "shortest_Å": 2.13, "mean_Å": 2.28}, "Mo": {"count": 9, "shortest_Å": 2.54, "mean_Å": 2.78}}, "charge_e": 1.33, "volume_Å³": 9.1, "moment_μB": 0.0}, "jump_Å": 3.1, "neighbours_left_behind": 10, "other_atoms_that_moved_over_1_Å": ["Mo 1.6", "C 1.6", "Mo 1.4"], "band": [[0.0, 0.0], [0.0, 0.11], [0.2, 0.06], [0.8, 1.01], [1.9, 1.4], [2.1, 1.55], [2.1, 1.51], [2.1, 1.39], [2.5, 1.35], [2.7, 1.06], [3.1, 0.81]], "other_bands'_tops_eV": ["1.57", "1.57", "2.14 (unfinished)", "2.51 (unfinished)"], "moved_with_spin": false, "rise_in_the_cell's_pressure_from_start_to_top_GPa": 0.53}}, {"cell": 3, "barrier_eV": {"PBEsol": 2.81, "RPBE": 2.62}, "end_over_start_eV": {"RPBE": 1.98}, "log10_of_the_hop's_rate_per_s": {"100 °C": {"r²SCAN": -24.2, "PBEsol": -25.1, "RPBE": -22.5, "spread": 2.6}, "400 °C": {"r²SCAN": -7.4, "PBEsol": -7.9, "RPBE": -6.5, "spread": 1.4}}, "in_r²SCAN": {"start's_distance_from_the_void_Å": 0.6, "at_the_start": {"neighbours": {"C": {"count": 5, "shortest_Å": 2.09, "mean_Å": 2.23}, "Mo": {"count": 10, "shortest_Å": 2.55, "mean_Å": 2.89}}, "charge_e": 1.47, "volume_Å³": 8.3, "moment_μB": 0.0}, "host_atoms_displaced_over_1_Å_at_the_start": {}, "rise_in_the_cell's_pressure_on_insertion_GPa": 1.44, "estimated_change_at_a_relaxed_volume_eV": {"solution_energy": -0.03, "barrier": -0.05}, "at_the_top": {"neighbours": {"C": {"count": 4, "shortest_Å": 2.11, "mean_Å": 2.47}, "Mo": {"count": 7, "shortest_Å": 2.42, "mean_Å": 2.73}}, "charge_e": 1.18, "volume_Å³": 10.1, "moment_μB": 0.0, "atoms_near": "C 1.95 -0.44 -0.68; C -1.94 -1.29 0.56; Mo 0.60 0.65 -2.26; Mo -0.50 -1.13 2.10; C 1.58 1.59 1.34; Mo -2.46 0.76 0.59; Mo 1.19 -2.45 -0.27; C 0.31 -1.77 -2.10; Mo -0.16 2.69 0.79; Mo 2.24 -0.41 1.64; Mo 2.91 1.35 -0.36; C -1.44 0.59 -2.93"}, "moving_most_across_the_top": "the guest", "at_the_end": {"neighbours": {"C": {"count": 2, "shortest_Å": 2.1, "mean_Å": 2.15}, "Mo": {"count": 9, "shortest_Å": 2.49, "mean_Å": 2.79}}, "charge_e": 1.18, "volume_Å³": 10.0, "moment_μB": 0.0}, "jump_Å": 2.51, "neighbours_left_behind": 9, "other_atoms_that_moved_over_1_Å": ["C 1.5", "Mo 1.4"], "band": [[0.0, 0.0], [0.2, 0.11], [0.3, 0.42], [0.3, 0.74], [0.4, 1.17], [0.9, 1.94], [1.3, 2.5], [1.7, 2.79], [2.1, 2.55], [2.4, 2.28], [2.5, 2.22]], "other_bands'_tops_eV": ["3.04 (unfinished)", "3.15 (unfinished)", "3.28 (unfinished)", "3.38 (unfinished)", "3.39 (unfinished)"], "moved_with_spin": false, "rise_in_the_cell's_pressure_from_start_to_top_GPa": 0.96}}, {"cell": 3, "solution_energy_eV": {"r²SCAN": -0.06, "PBEsol": -0.17, "RPBE": -0.08}, "barrier_eV": {"r²SCAN": 1.79, "PBEsol": 1.83, "RPBE": 1.79}, "top_over_the_element_eV": {"r²SCAN": 1.73, "PBEsol": 1.66, "RPBE": 1.71}, "end_over_start_eV": {"r²SCAN": -0.02, "PBEsol": 0.08, "RPBE": 0.12}, "log10_of_the_hop's_rate_per_s": {"100 °C": {"r²SCAN": -11.3, "PBEsol": -11.8, "RPBE": -11.2, "spread": 0.6}, "400 °C": {"r²SCAN": -0.3, "PBEsol": -0.6, "RPBE": -0.2, "spread": 0.4}}, "in_r²SCAN": {"start's_distance_from_the_void_Å": 1.1, "at_the_start": {"neighbours": {"C": {"count": 3, "shortest_Å": 2.06, "mean_Å": 2.16}, "Mo": {"count": 10, "shortest_Å": 2.57, "mean_Å": 2.9}}, "charge_e": 1.31, "volume_Å³": 9.3, "moment_μB": 0.0}, "host_atoms_displaced_over_1_Å_at_the_start": {"Mo": 2}, "rise_in_the_cell's_pressure_on_insertion_GPa": 3.68, "estimated_change_at_a_relaxed_volume_eV": {"solution_energy": -0.19, "barrier": 0.0}, "at_the_top": {"neighbours": {"C": {"count": 3, "shortest_Å": 2.07, "mean_Å": 2.37}, "Mo": {"count": 11, "shortest_Å": 2.49, "mean_Å": 3.12}}, "charge_e": 1.3, "volume_Å³": 10.5, "moment_μB": 0.0}, "moving_most_across_the_top": "the guest", "at_the_end": {"neighbours": {"C": {"count": 4, "shortest_Å": 2.13, "mean_Å": 2.24}, "Mo": {"count": 11, "shortest_Å": 2.56, "mean_Å": 3.11}}, "charge_e": 1.51, "volume_Å³": 9.6, "moment_μB": 0.0}, "jump_Å": 2.24, "neighbours_left_behind": 7, "other_atoms_that_moved_over_1_Å": ["Mo 2.2", "C 1.8", "C 1.3", "C 1.1"], "band": [[0.0, 0.0], [0.1, 0.49], [0.2, 1.03], [0.6, 1.03], [1.6], [2.2, 1.8], [2.3, 1.55], [2.3, 0.52], [2.2, 0.14]], "other_bands'_tops_eV": ["2.55", "2.74 (unfinished)", "2.89 (unfinished)"], "moved_with_spin": false, "rise_in_the_cell's_pressure_from_start_to_top_GPa": 0.0}}], "run_times": ["a search for paths on the learned potential PET-MAD-S 1.6 (109 atoms): 5,622 s on 16 vCPUs (AMD EPYC).", "r²SCAN relaxations and elastic bands in our DFT code, for a guest in a void, 16 runs (109 atoms): 30 to 99 s each on one H100.", "searches for saddles and their ends with a learned potential, and not DFT, 7 runs (109 atoms): 25 to 100 s each on one shared H100.", "a search for paths on the learned potential PET-MAD-S 1.6, 2 runs (109 atoms): 1,824 to 2,106 s each on 4 vCPUs (AMD EPYC).", "searches for lower electronic states, and single points in r²SCAN, PBEsol and RPBE, in our DFT code, 8 runs (108 to 109 atoms): 29 to 89 s each on one H100.", "r²SCAN relaxation of an element's crystal in our DFT code (2 atoms): 12 s on 8 vCPUs (AMD EPYC).", "PBEsol relaxation of an element's crystal in our DFT code (2 atoms): 8 s on 8 vCPUs (AMD EPYC).", "RPBE relaxation of an element's crystal in our DFT code (2 atoms): 8 s on 8 vCPUs (AMD EPYC).", "searches for lower electronic states, and single points in r²SCAN, PBEsol and RPBE, in our DFT code (108 atoms): 27 s on one H200."]}